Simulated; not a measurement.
{"title": "A matched pair for the selective deposition of Ru: Ru(EtCp)(dmpd), with no inhibitor, on oxidised Co and on SiO₂", "precursor": "Ru(EtCp)(dmpd) [(2,4-dimethylpentadienyl)(ethylcyclopentadienyl)ruthenium]", "co-reactant": "H₂ [hydrogen]", "series": ["Selective deposition: Ru(EtCp)(dmpd) [(2,4-dimethylpentadienyl)(ethylcyclopentadienyl)ruthenium], with no inhibitor, on two surfaces. The first is each member in turn, and the second is amorphous SiO₂ with 4.1 OH per nm²", "Selective deposition: each precursor, with no inhibitor, on two surfaces. The first is wurtzite CoO(0001) with 5.7 bridging OH per nm² (a model of cobalt's native oxide), and the second is amorphous SiO₂ with 4.1 OH per nm²"], "method": "Plane-wave PAW DFT, on periodic slabs. Learned potentials quenched any glass and proposed the poses and paths, and r²SCAN+rVV10 refined the lowest, so it gives the structures, bond lengths and charges. The other functionals' energies are single points on those structures, with hybrids only where the slab has a gap. A lower pose or path may exist, and only a few sorts of first reaction were searched.", "known_errors": "Such calculations failed our test of whether they predict a measured selectivity. A kinetic rule, which we fixed beforehand, turned their energies into a call of growth on one surface, on the other, or with no selectivity. It was right for 22 of 50 published cases (44%), where always saying “no selectivity” is right for 25. Of the 25 selective cases it got 6 and had 3 backwards, and it called 9 of the other 25 selective. Where all the functionals agreed it was right for 19 of 38. On 24 further cases it got 11, as does that same guess. This tests the slabs, the energies and that rule together, and says nothing of any one energy's accuracy. The simpler comparisons of rates that are given here weren't tested themselves, and neither they nor the methods' agreement should be read as a forecast of whether or where a film grows. Each surface is one small, ideal patch, which is taken to stay as it is. A rate is that of the most reactive site that was found, however scarce, so a face with few such sites can seem as reactive as one with many. Steps, grain boundaries, dirt, later reactions, the precursor's decomposition in the gas and the growth of nuclei are left out, so a ratio of first steps' rates isn't a film's selectivity. This method's transition states missed our check against measurements: r²SCAN+rVV10 put 18 of 19, mostly of small molecules on silicon and metals, lower against the gas than experiments do, and was off by 0.38 eV on average (76% of their mean size, or 3.7 decades in a rate at 250 °C), and rev-vdW-DF2 by 0.30 eV (59%). A second check judged r²SCAN+rVV10's mean errors by pass marks that we fixed beforehand. Its measurements are mostly of small molecules, and its desorptions mostly of weakly bound ones, near 200 K. The 55 free-energy barriers to desorption from metals were 22% off, mostly too high, which passes, but is no better than guessing one value for all (rev-vdW-DF2 was 30% off, mostly too low, and misses). Without Au and Ag r²SCAN+rVV10's error is 32%, which would miss. The 31 on bare oxides and graphite were 18% off, which passes (rev-vdW-DF2 was 29% off, and misses). The 20 prefactors of desorption were 1.5 decades off, mostly too high, which only just passes, but is no better than guessing one value for all. The 16 free-energy barriers to a first reaction on metals were 26% off, mostly too low, which misses (rev-vdW-DF2 was 26% off, mostly too low, and misses). The 14 free-energy barriers to a layer's decomposition on metals were 51% off, mostly too high, which misses, and is no better than guessing one value for all (rev-vdW-DF2 was 50% off, and misses). The worst was four times too high, in a perfect layer that left its fragments no free site, and 3 more layers gave no value. The 10 chances that a precursor reacts at a collision were 4.2 decades off, too high in 8, which misses, and is no better than guessing one value for all (rev-vdW-DF2 was 4.0 decades off, too high in 8, and misses). About half of those references are our estimates from the dose that saturates a face, whereas the calculation is for its best site. The 12 chances that H₂ or CH₄ reacts at a collision with a metal were 1.6 decades off, too high in 12, which passes (rev-vdW-DF2 was 1.0 decades off, too high in 10, and passes). The 43 full layers' densities were 27% off, which misses. On metals the outcome was right for 42 of 43 molecules that react on heating, and 18 of 27 that leave whole, which misses. Another 5 of its slowest cases hadn't ended. No rate was checked for a precursor of Mo, Ru or Hf, on a native oxide, or for any precursor on a layer. On the cobalt oxide, rev-vdW-DF2 and optB88-vdW nearly close the slab's gap (to 0.1 and 0.2 eV, against 0.9 in r²SCAN+rVV10 and 2.6 in HSE06-D3(BJ)), so their values there deserve less trust. For two layers' loss by heat they put the products 0.4 to 1.1 eV (18 to 36%) below r²SCAN+rVV10's, where HSE06-D3(BJ) put them 0.3 eV above. The SiO₂ slab isn't in its lowest form. The values here count from the slab as it was prepared, unless they say otherwise.", "definitions": "Energies are electronic ones, in eV, with no zero-point term. A binding energy, a top and a reaction energy count from the surface and the molecule apart, and are negative where they lie lower. A reaction's top is its highest saddle, or what stands in for one, and its products may lie higher still. Its barrier is that top above the whole molecule's bound state, as it's given. No barrier was searched between that state and the gas or a path's start, so the desorption barrier is taken as the binding's size. A reaction's values are those of the site where its path was followed, and its product may lie lower at another. A table of the fastest reaction's rates takes each method's own fastest at each temperature. A star marks what is bound to the surface, and ·H a molecule or ligand that has taken up a hydrogen.", "rates": {"about": "Rates are by transition-state theory, from each named method's energies on r²SCAN+rVV10's structures, with a value for each temperature. The spread is the range of the methods' logarithms. rev-vdW-DF2 and optB88-vdW are close kin, so their agreement shows little. Gases are ideal, with their translation, rigid rotation, symmetry number and spin. Calculated vibrations are r²SCAN+rVV10's harmonic ones, of the whole molecule and of the surface's light atoms that it engages. A small imaginary one counts as real, and any under 50 cm⁻¹ is raised to that. Estimated vibrations come from a rule of ours, which turns a gas's rigid motions into soft vibrations and is fitted to calculated ones, so their prefactors are only typical ones. On 919 calculated states, most of them outside that fit, it misses the free energy's thermal part by 12% on average (about 13-fold in a rate at 280 °C), and by far more with bulky ligands, so it's shifted to match a like calculated state where there is one. Where H₂ meets a precursor's fragment, the estimate for a top or an added product is instead the median of the like calculated ones, which misses those by 7% on average. Every site is taken to cover 0.2 nm², to match the calculated one, to ignore its neighbours and to trap each molecule that strikes it while it's empty. Desorption follows from that by detailed balance. “At once” marks a constant over kT/h, about 10¹³ s⁻¹, where this theory fails and no spread is given. A reaction's rate is how fast an unreacted site is converted for good, if that were its only reaction. A product can fall back until its by-product leaves, or until a further step uses it up, which is assumed to take a second. Only the time that a site spends unreacted is counted, so a rate can exceed that step's. The rate includes the wait for a molecule, so it can't exceed the collisions, and methods that all reach that limit may still differ on the barrier. Tunnelling, other conformers and a weakly bound molecule's free gliding are left out, so the spread isn't the whole error. These are single steps on an ideal face, and not rates of growth.", "celsius": [150, 250, 350], "pressures_Pa": {"precursor": 10, "co-reactant": 100}}, "surfaces": {"oxidised Co": {"is": "wurtzite CoO(0001) with 5.7 bridging OH per nm² (a model of cobalt's native oxide)", "note": "A real native oxide is disordered, has the metal beneath it, and is closer to Co(OH)₂ and rock-salt CoO, whose Co has six bonds. Wurtzite stands in for those because a rock-salt slab had several orbital states within about 0.1 eV, between which repeated runs differed. No Hubbard U is applied to Co.", "slab's_band_edges_from_the_vacuum_eV": {"r²SCAN+rVV10": {"highest_filled": -4.19, "lowest_empty": -3.25}, "HSE06-D3(BJ)": {"highest_filled": -5.26, "lowest_empty": -2.65}}}, "SiO₂": {"is": "amorphous SiO₂ with 4.1 OH per nm²", "note": "This is one patch of 1.5 nm² of one glass, whose sites differ from each other and from other patches'. It has strained small rings, and hollows about 5 Å deep.", "slab's_band_edges_from_the_vacuum_eV": {"r²SCAN+rVV10": {"highest_filled": -8.15, "lowest_empty": -1.93}, "HSE06-D3(BJ)": {"highest_filled": -9.09, "lowest_empty": -1.75}}}}, "co_reactant_on_the_clean_surface": {"oxidised Co": {"cell": "1.40 nm², 120 atoms before the gas, 1×1 k-points and 540 eV", "whole_molecule": {"shortest_distances_Å": {"its H to the face's Co": 2.86}, "bader_charge_of_the_bound_molecule_e": -0.01, "binding_energy_eV": {"r²SCAN+rVV10": -0.11, "rev-vdW-DF2": -0.05, "optB88-vdW": -0.08, "HSE06-D3(BJ)": -0.12, "spread": "0.07 eV (64%)"}, "vibrations": "calculated", "desorption": {"log10_rate_constant_per_second": {"r²SCAN+rVV10": [12.8, 12.9, 12.9], "rev-vdW-DF2": ["at once", "at once", "at once"], "optB88-vdW": ["at once", "at once", 13.1], "HSE06-D3(BJ)": [12.7, 12.8, 12.8]}}}, "fastest_reaction_by_r²SCAN+rVV10_at_250_C": {"equation": "OH* + H₂ → H* + H₂O (one of its paths)", "doubts": ["Some of these results are doubtful; see the notes after them."], "sort": "condensation of its H–H with the face's O–H group", "lengths_at_its_top_Å": {"H–H, parting": 0.81, "H–O, forming": 1.74, "Co–H, forming": 1.81}, "barrier_eV": {"r²SCAN+rVV10": 0.41, "rev-vdW-DF2": 0.33, "optB88-vdW": 0.36, "HSE06-D3(BJ)": 0.44, "spread": "0.11 eV (27%)"}, "top_eV": {"r²SCAN+rVV10": 0.3, "rev-vdW-DF2": 0.28, "optB88-vdW": 0.28, "HSE06-D3(BJ)": 0.32, "spread": "0.04 eV (13%)"}, "reaction_energy_with_the_by_product_in_the_gas_eV": {"r²SCAN+rVV10": 0.99, "rev-vdW-DF2": 0.51, "optB88-vdW": 0.64, "HSE06-D3(BJ)": 0.97, "spread": "0.48 eV (48%)"}, "desorption_barrier_of_the_by_product_eV": {"r²SCAN+rVV10": 1.15, "rev-vdW-DF2": 0.73, "optB88-vdW": 0.81, "HSE06-D3(BJ)": 1.19, "spread": "0.46 eV (40%)"}, "vibrations": "calculated and estimated", "notes_on_the_results": {"doubts": ["Its top has no imaginary vibration among the atoms that were moved, so it's very flat, or needs more of the face to move."]}}, "log10_rate_of_the_fastest_reaction_per_site_per_second": {"r²SCAN+rVV10": [-5.0, -2.7, -1.1], "rev-vdW-DF2": [-0.1, 0.9], "optB88-vdW": [-0.9, 0.5, 1.3], "HSE06-D3(BJ)": [-4.8, -2.5, -1.0]}, "other_reactions": [{"equation": "H₂ → H* + H*", "r²SCAN+rVV10": {"top_eV": 0.29, "reaction_energy_eV": -0.16}, "notes_on_the_results": {"doubts": ["At 250 °C its product mostly falls back."]}}, {"equation": "OH* + H₂ → H* + H₂O (one of its paths)", "doubts": ["Some of these results are doubtful; see the notes after them."], "r²SCAN+rVV10": {"top_eV": 0.2, "reaction_energy_with_the_by_product_in_the_gas_eV": 1.33, "the_same_with_the_product_settled_to_a_lower_form_which_the_rates_do_not_use_eV": 0.99}, "notes_on_the_results": {"doubts": ["Its rate has the by-product leave before the product takes its settled form. If the two go together, the reaction may last more readily than its rate says, by up to 3.2 decades in r²SCAN+rVV10 at 250 °C."]}}]}}, "co_reactant_on_what_the_precursor_leaves_at_250_C": {"oxidised Co": {"the_fragment": "It's the product of O–H* + Ru(EtCp)(dmpd) → O–Ru(EtCp)* + Hdmpd. The fragment is taken as given. By r²SCAN+rVV10 at 250 °C and 10 Pa it forms at 10^-1.9 s⁻¹ for each site. That first reaction has doubts of its own. An atom that is called the face's may be the fragment's.", "cell": "1.40 nm², 136 atoms before the gas, 1×1 k-points and 540 eV", "doubts": ["Some of these results are doubtful; see the notes after them."], "whole_molecule": {"shortest_distances_Å": {"its H to the face's Co": 2.84}, "bader_charge_of_the_bound_molecule_e": -0.01, "binding_energy_eV": {"r²SCAN+rVV10": -0.12, "rev-vdW-DF2": -0.07, "optB88-vdW": -0.1, "HSE06-D3(BJ)": -0.15, "spread": "0.08 eV (67%)"}, "vibrations": "calculated", "desorption": {"log10_prefactor_per_second_at_250_C": 13.1, "log10_rate_constant_per_second": {"r²SCAN+rVV10": [12.7, 12.8, 12.9], "rev-vdW-DF2": ["at once", "at once", "at once"], "optB88-vdW": ["at once", 13.0, 13.0], "HSE06-D3(BJ)": [12.4, 12.6, 12.7]}}}, "fastest_reaction_by_r²SCAN+rVV10_at_250_C": {"equation": "Ru(EtCp)* + H₂ → RuH(EtCp)* + H*, with that H on an atom that held the fragment", "doubts": ["Some of these results are doubtful; see the notes after them."], "sort": "scission of its H–H bond across the fragment's bond to the face", "lengths_at_its_top_Å": {"H–H, parting": 0.98, "H–O, forming": 1.34, "Ru–H, forming": 1.76}, "bader_charge_of_the_gas's_atoms_at_its_end_e": 0.31, "barrier_eV": {"r²SCAN+rVV10": 0.64, "rev-vdW-DF2": 0.8, "optB88-vdW": 0.87, "HSE06-D3(BJ)": 0.5, "spread": "0.37 eV (58%)"}, "top_eV": {"r²SCAN+rVV10": 0.52, "rev-vdW-DF2": 0.74, "optB88-vdW": 0.76, "HSE06-D3(BJ)": 0.36, "spread": "0.40 eV (77%)"}, "reaction_energy_eV": {"r²SCAN+rVV10": -0.27, "rev-vdW-DF2": -0.08, "optB88-vdW": -0.04, "HSE06-D3(BJ)": -0.46, "spread": "0.42 eV (156%)"}, "vibrations": "calculated", "log10_prefactor_per_second_at_250_C": 10.6, "notes_on_the_results": {"doubts": ["By r²SCAN+rVV10 at 250 °C its product mostly falls back, so its rate rests on the assumed further step, and would be higher if that is quicker."]}}, "log10_rate_of_the_fastest_reaction_per_site_per_second": {"r²SCAN+rVV10": [-8.2, -8.5, -8.7], "rev-vdW-DF2": [-10.5, -9.2, -6.2], "optB88-vdW": [-10.9, -10.3, -7.1], "HSE06-D3(BJ)": [-6.0, -6.7, -7.1], "spread": [4.9, 3.6, 2.5]}, "other_reactions": [{"equation": "Ru(EtCp)* + H₂ → RuH* + EtCpH", "doubts": ["Some of these results are doubtful; see the notes after them."], "r²SCAN+rVV10": {"top_eV": 0.51, "reaction_energy_with_the_by_product_in_the_gas_eV": 2.29, "the_same_with_the_product_settled_to_a_lower_form_which_the_rates_do_not_use_eV": 1.96}, "notes_on_the_results": {"doubts": ["Another proposed path, which might be lower, came to nothing in DFT.", "A stretch of its way has no located saddle, and a higher one may lie there.", "The total spin changes on its way, and that crossing wasn't calculated.", "Its rate has the by-product leave before the product takes its settled form. If the two go together, the reaction may last more readily than its rate says, by up to 3.2 decades in r²SCAN+rVV10 at 250 °C.", "A path with a saddle 0.31 eV lower was passed over, for its poorer product or its other stages."]}}], "notes_on_the_results": {"doubts": ["D3's coefficients for Ru switch near these structures, by a step of about 0.11 eV for each such atom, so HSE06-D3(BJ)'s values are less sure."]}}, "SiO₂": {"the_fragment": "It's the product of O–H* + Ru(EtCp)(dmpd) → O–Ru(EtCp)* + Hdmpd. The fragment is taken as given. By r²SCAN+rVV10 at 250 °C and 10 Pa it forms at 10^-3.0 s⁻¹ for each site. That first reaction has doubts of its own. An atom that is called the face's may be the fragment's.", "whole_molecule": {"shortest_distances_Å": {"its H to the face's Ru": 1.74}, "its_most_stretched_bond": "H–H, by 15%", "bader_charge_of_the_bound_molecule_e": -0.03, "binding_energy_eV": {"r²SCAN+rVV10": -0.43, "rev-vdW-DF2": -0.35, "optB88-vdW": -0.35, "HSE06-D3(BJ)": -0.4, "ωB97M-V": -0.42, "spread": "0.08 eV (19%)"}, "vibrations": "calculated", "desorption": {"log10_prefactor_per_second_at_250_C": 15.3, "log10_rate_constant_per_second": {"r²SCAN+rVV10": [11.4, 12.1, 12.6], "rev-vdW-DF2": [12.3, 12.9, "at once"], "optB88-vdW": [12.3, 12.9, "at once"], "HSE06-D3(BJ)": [11.7, 12.4, 12.8], "ωB97M-V": [11.4, 12.2, 12.7], "spread": [0.9, 0.8, null]}}}, "fastest_reaction_by_r²SCAN+rVV10_at_250_C": {"equation": "Ru(EtCp)* + H₂ → RuH* + EtCpH", "doubts": ["Some of these results are doubtful; see the notes after them."], "sort": "transfer of its hydrogen to the fragment's EtCp", "lengths_at_its_top_Å": {"H–H, parting": 2.65, "H–C, forming": 2.07, "Ru–H, forming": 1.59}, "barrier_eV": {"rev-vdW-DF2": 1.35, "optB88-vdW": 1.42, "HSE06-D3(BJ)": 1.62, "ωB97M-V": 1.79}, "top_eV": {"r²SCAN+rVV10": 1.08, "rev-vdW-DF2": 1.01, "optB88-vdW": 1.07, "HSE06-D3(BJ)": 1.22, "ωB97M-V": 1.37, "spread": "0.36 eV (33%)"}, "reaction_energy_with_the_by_product_in_the_gas_eV": {"r²SCAN+rVV10": 3.79, "rev-vdW-DF2": 3.8, "optB88-vdW": 3.93, "HSE06-D3(BJ)": 3.65, "ωB97M-V": 3.51, "spread": "0.42 eV (11%)"}, "the_same_with_the_product_settled_to_a_lower_form_which_the_rates_do_not_use_eV": {"r²SCAN+rVV10": 2.72, "rev-vdW-DF2": 3.04, "optB88-vdW": 3.13, "HSE06-D3(BJ)": 2.62, "ωB97M-V": 2.64, "spread": "0.51 eV (19%)"}, "desorption_barrier_of_the_by_product_eV": {"r²SCAN+rVV10": 3.89, "rev-vdW-DF2": 3.82, "optB88-vdW": 3.94, "HSE06-D3(BJ)": 3.64, "ωB97M-V": 3.35, "spread": "0.59 eV (15%)"}, "vibrations": "calculated and estimated", "log10_prefactor_per_second_at_250_C": 12.9, "notes_on_the_results": {"doubts": ["By r²SCAN+rVV10 at 250 °C its product mostly falls back, so its rate rests on the assumed further step, and would be higher if that is quicker.", "Its saddle is very loose, or another motion's."]}}, "log10_rate_of_the_fastest_reaction_per_site_per_second": {"r²SCAN+rVV10": [-10.3, -10.3, -10.3], "rev-vdW-DF2": [-11.1, -11.0, -11.0], "optB88-vdW": [-11.2, -11.1, -11.1], "HSE06-D3(BJ)": [-11.8, -11.3, -11.2], "ωB97M-V": [-13.6, -12.8, -12.5], "spread": [3.3, 2.5, 2.2]}, "other_reactions": [{"equation": "Ru(EtCp)* + H₂ → RuH(EtCp)* + H*, with that H on an atom that held the fragment", "doubts": ["Some of these results are doubtful; see the notes after them."], "r²SCAN+rVV10": {"top_eV": 0.44, "reaction_energy_eV": 0.41}, "notes_on_the_results": {"doubts": ["At 250 °C its product mostly falls back.", "Its product is only a shoulder just past the saddle, and no settled form of it was found."]}}]}}, "comparison": {"about": "These are calculated steps on ideal slabs, and no forecast of whether or where a film grows, even where the methods agree. A rule that we built on such steps called 22 of 50 published cases of selective deposition rightly (44%), where always saying “no selectivity” gets 25. What follows comes from the same states as the rates above. The precursor's uptake is how often an empty site gains it for at least a second. Where the bound molecule stays that long, every collision is assumed to count, less any that a calculated saddle before that state turns back. Otherwise it's the collisions times the chance of its likeliest reaction that leaves its central atom there. It has a range where a product can fall back or carry that atom off, or where the whole molecule, if it ignored its neighbours, would fill most sites but leaves within a second, as the further step that uses that state up takes a second or no time. Where r²SCAN+rVV10 has a by-product leave within that second, its calculated exit is the further step, and gives no range.", "log10_of_the_precursor's_uptake_on_oxidised Co_over_that_on_SiO₂": {"r²SCAN+rVV10": ["-6.2 to 1.5"], "rev-vdW-DF2": ["-8.6 to 0.8", 0.0, -0.9], "optB88-vdW": ["-4.7 to -0.4", -0.4], "HSE06-D3(BJ)": ["-9.5 to 1.3", "-2.4 to -0.1", "-3.0 to -1.1"]}, "at_250_C": "By r²SCAN+rVV10, on oxidised Co the precursor is taken up by reacting (O–H* + Ru(EtCp)(dmpd) → O–Ru(EtCp)* + Hdmpd), at about 10^-2 s⁻¹. On oxidised Co part of that reaction's way has no calculated top, so the rate may be too high. On SiO₂ the precursor is taken up by reacting (O–H* + Ru(EtCp)(dmpd) → O–Ru(EtCp)* + Hdmpd), at very roughly 10^-3 s⁻¹. On SiO₂ the top is approximate, so the rate is rough. Its calculated uptake is at least tenfold faster on oxidised Co by r²SCAN+rVV10, but within tenfold on the two by rev-vdW-DF2 and optB88-vdW, but left undecided between the two by HSE06-D3(BJ)."}, "run_times": {"about": "Measured hours of all the calculations that this pair draws on, most of which other records share. A card is a GPU.", "programs": ["dft", "dft", "PET-MAD-S 1.6.0", "PET-OMat-S 1.0.0", "dft-python", "simple-dftd3 1.7"], "r²SCAN+rVV10": {"core_hours": 3095.58, "card_hours": 1.42}, "rev-vdW-DF2": {"core_hours": 79.76}, "optB88-vdW": {"core_hours": 79.95}, "HSE06-D3(BJ)": {"core_hours": 439.96, "card_hours": 0.28}, "ωB97M-V": {"core_hours": 86.62, "card_hours": 0.32}, "searches, and other runs": {"core_hours": 543.74, "card_hours": 0.45}}}